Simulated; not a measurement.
{"material": "amorphous P₁O₂.₁₄N₀.₂₄ on monolayer WS₂", "family": "amorphous insulators on monolayer channels", "design": {"channel": "WS2", "host": "P", "guest": null, "share": 0.1, "nitrogen": 0.1}, "what": "one periodic stack of amorphous P₁O₂.₁₄N₀.₂₄ and monolayer WS₂, with two interfaces", "formula": "W12H8N9O83P37S24", "method": "A stack is periodic, with one perfect trigonal prismatic sheet of 12 formula units between the two faces of a film of the insulator. The film was melted and quenched alone by the learned potential PET-MAD, with every mass set to 25 u, and four hydrogens on each face, which extra anions balance (two H₂O in an oxide). Restraints kept it within 21 Å, the anions apart, and each hydrogen on an anion near its face. That potential, with D3's dispersion, laid the sheet on the film and set the stack's height. Then r²SCAN+rVV10 relaxed its atoms for up to about eight steps at Γ, and r²SCAN at one other k-point lined up the sheet and the film's middle by the potentials at their atoms. The insulator's edges are medians over 4 cells of the glass alone, which PET-MAD quenched and r²SCAN relaxed. They are from PBE0 with 1/ε∞ of exact exchange, in one snapshot of PET-MAD's zero-point and 300 K vibrations. The sheet is cut from the 2H crystal, as r²SCAN+rVV10 relaxes that. Its edges are the free sheet's in HSE06, each moved as spin–orbit coupling moves r²SCAN's. The code is our DFT code, but for the crystal, the spin–orbit shifts and the glass's ε∞, which are VASP's.", "check_against_measurements": {"summary": "This method failed its check, against 20 barriers for holes by photoemission on MoS₂ and WS₂ of one or more layers. A change of insulator was 1.31 eV off (root mean square), where 0.5 was allowed and predicting no change gives 1.28. The values were 1.0 eV off, and the worst, one each of TiO₂ and ZnO, 2.5 eV. Three changes of channel on silica were 0.95 eV off, against 0.57. Six conduction edges by internal photoemission were from 0.4 eV too low to 1.4 eV too high. These figures are from before hydrogen was tethered to the anions in the melt. The channel's gap, which the barrier for electrons subtracts, is unchecked, as are the density, the permittivity and the bonds.", "properties": {}}, "caveats": ["The barriers rest on the dipoles of the film's faces, which the potential and the assumed amount of hydrogen set, and the standard errors leave that out. The potential feels no long-range field, and nothing keeps a film unpolarised. So a stack's barriers are for the film's middle, between faces whose own can differ by 2 eV. An insulator that is grown on a sheet may meet it quite differently, and its screening of the sheet's gap isn't included.", "A stack has a gap if r²SCAN gives it over 0.3 eV at its one k-point. The others are averaged in, and the mean is unsound if they are the majority.", "By our own rule, a cell is partly crystallised if its cations' strongest Bragg peak is over half a perfect crystal's. Glassy ones have 0.15 to 0.4 of it, and some lie between.", "The hybrid's gaps of these glasses can miss those of real films by about 2 eV either way. Silica's is 9.9 eV against a measured 8.9 (Afanas'ev and Stesmans, 2000).", "The quick quench leaves defects in some films, such as molecules of water, or silicon with under four anions."], "this_stack": {"electron_barrier_ev": 3.047, "hole_barrier_ev": 3.54, "r2scan_gap_at_one_k_point_ev": 2.483}, "mean_of_all_stacks": {"electron_barrier_ev": null, "hole_barrier_ev": null, "percent_with_a_gap": 43.75}, "partly_crystallised": false, "strongest_bragg_peak_of_the_cations": 0.177, "closest_pair_across_without_hydrogen": {"atoms": "S–O", "angstrom": 2.94}, "hydrogens_on_no_anion": 0, "oxygens_with_two_or_more_hydrogens": 0, "quench_ps": 15.6, "structure_from_learned_potential": {"lattice_angstrom": [[10.97, 0.0, 0.0], [-5.485, 9.5, 0.0], [0.0, 0.0, 29.587]], "sites_fractional": [["W", 0.1578, 0.6683, 0.0514], ["S", 0.8241, 0.3341, 0.9986], ["S", 0.8246, 0.3349, 0.1038], ["W", 0.3235, 0.0009, 0.0521], ["S", 0.9912, 0.6682, 0.9984], ["S", 0.9905, 0.6682, 0.1037], ["W", 0.1576, 0.168, 0.052], ["S", 0.8244, 0.8344, 0.9985], ["S", 0.8247, 0.8347, 0.1043], ["W", 0.3247, 0.5015, 0.0518], ["S", 0.9917, 0.1679, 0.9986], ["S", 0.9907, 0.1685, 0.1046], ["W", 0.4911, 0.8349, 0.0518], ["S", 0.1582, 0.5017, 0.9988], ["S", 0.1574, 0.502, 0.1043], ["W", 0.4906, 0.3356, 0.0524], ["S", 0.1585, 0.0021, 0.9989], ["S", 0.1568, 0.0004, 0.1048], ["W", 0.6581, 0.6685, 0.0515], ["S", 0.3248, 0.3347, 0.9991], ["S", 0.3242, 0.3353, 0.105], ["W", 0.8247, 0.0012, 0.0515], ["S", 0.4911, 0.6686, 0.9989], ["S", 0.4919, 0.6688, 0.1045], ["W", 0.658, 0.1678, 0.0517], ["S", 0.3248, 0.8356, 0.999], ["S", 0.3237, 0.834, 0.1045], ["W", 0.8243, 0.5012, 0.0512], ["S", 0.4906, 0.1699, 0.0004], ["S", 0.4908, 0.1676, 0.1044], ["W", 0.9909, 0.8351, 0.0514], ["S", 0.6569, 0.5006, 0.9989], ["S", 0.6585, 0.5024, 0.1041], ["W", 0.9913, 0.3342, 0.0513], ["S", 0.6574, 0.0013, 0.9988], ["S", 0.6579, 0.0016, 0.1045], ["N", 0.6792, 0.5136, 0.8314], ["N", 0.0904, 0.9649, 0.73], ["O", 0.3209, 0.1832, 0.5811], ["O", 0.3601, 0.5815, 0.2121], ["O", 0.1921, 0.7182, 0.6879], ["P", 0.6916, 0.7749, 0.7232], ["O", 0.6, 0.6084, 0.9045], ["O", 0.0704, 0.6433, 0.204], ["P", 0.8781, 0.581, 0.754], ["P", 0.3326, 0.4323, 0.4541], ["P", 0.5533, 0.5018, 0.8693], ["P", 0.8268, 0.7269, 0.4511], ["P", 0.0464, 0.3103, 0.8172], ["O", 0.9806, 0.7859, 0.472], ["P", 0.8334, 0.4061, 0.3058], ["P", 0.8196, 0.4964, 0.8433], ["O", 0.8783, 0.2372, 0.8142], ["O", 0.7354, 0.5887, 0.479], ["P", 0.775, 0.2021, 0.8572], ["O", 0.247, 0.9627, 0.4757], ["O", 0.053, 0.0312, 0.4851], ["O", 0.1723, 0.0792, 0.6516], ["O", 0.9441, 0.7764, 0.2087], ["P", 0.2218, 0.2008, 0.2569], ["O", 0.7091, 0.3931, 0.2728], ["O", 0.5602, 0.7327, 0.6911], ["O", 0.1381, 0.8004, 0.3606], ["P", 0.1373, 0.9311, 0.3633], ["O", 0.9577, 0.7344, 0.7754], ["O", 0.1336, 0.533, 0.7501], ["O", 0.7249, 0.5374, 0.7489], ["O", 0.8369, 0.1883, 0.8993], ["P", 0.7405, 0.5367, 0.3777], ["P", 0.2186, 0.9761, 0.8611], ["O", 0.8835, 0.4915, 0.7946], ["O", 0.133, 0.8541, 0.8936], ["O", 0.759, 0.3449, 0.8611], ["N", 0.0902, 0.4238, 0.2215], ["O", 0.4221, 0.0913, 0.2842], ["O", 0.7213, 0.5406, 0.2057], ["P", 0.0995, 0.8766, 0.7685], ["P", 0.6016, 0.431, 0.4649], ["N", 0.0841, 0.1921, 0.3565], ["O", 0.6282, 0.6829, 0.7695], ["P", 0.9902, 0.0719, 0.3243], ["N", 0.7584, 0.8966, 0.8869], ["O", 0.8525, 0.4038, 0.2063], ["O", 0.7792, 0.8271, 0.4458], ["O", 0.1727, 0.9141, 0.5901], ["O", 0.3138, 0.2011, 0.7181], ["O", 0.4905, 0.1895, 0.7714], ["O", 0.2661, 0.4829, 0.2908], ["O", 0.9409, 0.2117, 0.602], ["O", 0.4894, 0.0905, 0.9116], ["O", 0.2654, 0.3878, 0.4035], ["P", 0.096, 0.5478, 0.7034], ["O", 0.0596, 0.0689, 0.5802], ["O", 0.5747, 0.7184, 0.2951], ["O", 0.206, 0.8626, 0.2588], ["O", 0.7075, 0.7631, 0.2118], ["O", 0.2074, 0.3316, 0.5855], ["O", 0.8226, 0.2722, 0.3149], ["O", 0.4517, 0.4363, 0.548], ["P", 0.4017, 0.1755, 0.3241], ["O", 0.8304, 0.4991, 0.346], ["P", 0.2178, 0.0544, 0.698], ["O", 0.9223, 0.6096, 0.872], ["O", 0.0409, 0.3989, 0.3845], ["O", 0.6574, 0.4202, 0.6071], ["O", 0.0698, 0.1284, 0.2715], ["O", 0.3208, 0.547, 0.4737], ["P", 0.3623, 0.3491, 0.5843], ["P", 0.0079, 0.5019, 0.2275], ["O", 0.3238, 0.2474, 0.2983], ["O", 0.5323, 0.2775, 0.3446], ["O", 0.6731, 0.4221, 0.4144], ["O", 0.1245, 0.9428, 0.8161], ["O", 0.2165, 0.8355, 0.7625], ["O", 0.0274, 0.2138, 0.5224], ["P", 0.2995, 0.8446, 0.7163], ["O", 0.4638, 0.8621, 0.889], ["O", 0.6982, 0.9198, 0.7355], ["O", 0.8156, 0.7763, 0.7057], ["P", 0.4786, 0.272, 0.7346], ["O", 0.4808, 0.4119, 0.7559], ["O", 0.414, 0.0119, 0.2052], ["O", 0.9688, 0.5207, 0.2785], ["O", 0.4792, 0.5195, 0.8255], ["O", 0.0281, 0.2136, 0.4392], ["O", 0.9419, 0.5643, 0.7116], ["O", 0.5636, 0.3093, 0.6923], ["O", 0.854, 0.6698, 0.4033], ["N", 0.6268, 0.0835, 0.8392], ["O", 0.1106, 0.4294, 0.8479], ["N", 0.8632, 0.9132, 0.88], ["P", 0.4943, 0.0065, 0.8693], ["O", 0.7817, 0.673, 0.2787], ["P", 0.1839, 0.049, 0.5976], ["P", 0.8008, 0.7022, 0.2282], ["O", 0.4754, 0.3479, 0.8872], ["O", 0.0429, 0.9539, 0.3289], ["P", 0.5709, 0.8896, 0.6988], ["O", 0.8411, 0.9999, 0.3148], ["N", 0.4398, 0.86, 0.7297], ["O", 0.0679, 0.4619, 0.6637], ["O", 0.2572, 0.3254, 0.226], ["O", 0.092, 0.9666, 0.4103], ["O", 0.415, 0.3887, 0.6335], ["N", 0.2657, 0.2809, 0.4793], ["O", 0.3079, 0.9785, 0.691], ["O", 0.3498, 0.9638, 0.8433], ["O", 0.4936, 0.4739, 0.4433], ["P", 0.5954, 0.5319, 0.7859], ["P", 0.7095, 0.3984, 0.2196], ["P", 0.5874, 0.5912, 0.2969], ["O", 0.2563, 0.1032, 0.2281], ["O", 0.5884, 0.2782, 0.1988], ["P", 0.1106, 0.9387, 0.4623], ["P", 0.1043, 0.1939, 0.4801], ["O", 0.2924, 0.0693, 0.358], ["O", 0.6078, 0.9786, 0.6593], ["P", 0.0506, 0.2121, 0.5756], ["P", 0.2398, 0.4654, 0.2424], ["P", 0.6007, 0.4649, 0.6441], ["O", 0.0972, 0.2317, 0.7915], ["P", 0.3161, 0.9992, 0.2442], ["O", 0.6436, 0.5749, 0.3538], ["O", 0.2546, 0.1157, 0.8776], ["P", 0.1001, 0.308, 0.3914], ["H", 0.6527, 0.7703, 0.2374], ["H", 0.023, 0.7067, 0.2079], ["H", 0.4899, 0.1119, 0.1996], ["H", 0.3337, 0.5808, 0.1808], ["H", 0.0552, 0.7594, 0.8834], ["H", 0.5043, 0.1844, 0.9058], ["H", 0.5471, 0.8526, 0.8918], ["H", 0.3816, 0.2687, 0.8765]]}, "structure_after_r2scan": {"lattice_angstrom": [[10.97, 0.0, 0.0], [-5.485, 9.5, 0.0], [0.0, 0.0, 29.587]], "sites_fractional": [["W", 0.1274, 0.685, 0.0479], ["S", 0.7938, 0.3517, 0.9946], ["S", 0.7941, 0.352, 0.1006], ["W", 0.2936, 0.0182, 0.0476], ["S", 0.9611, 0.6857, 0.995], ["S", 0.9606, 0.6848, 0.1011], ["W", 0.1272, 0.1852, 0.0481], ["S", 0.7943, 0.8521, 0.9952], ["S", 0.7946, 0.8513, 0.1016], ["W", 0.2937, 0.5186, 0.048], ["S", 0.9603, 0.1839, 0.9949], ["S", 0.9617, 0.1863, 0.1014], ["W", 0.4608, 0.8521, 0.0486], ["S", 0.1274, 0.5184, 0.9947], ["S", 0.1269, 0.5183, 0.101], ["W", 0.4608, 0.3527, 0.0478], ["S", 0.1264, 0.0184, 0.9948], ["S", 0.1278, 0.0186, 0.1011], ["W", 0.6278, 0.6855, 0.0482], ["S", 0.2933, 0.352, 0.995], ["S", 0.2942, 0.3521, 0.1011], ["W", 0.7951, 0.0185, 0.0488], ["S", 0.4609, 0.6858, 0.9953], ["S", 0.4606, 0.6849, 0.1013], ["W", 0.6275, 0.1851, 0.048], ["S", 0.2949, 0.8514, 0.995], ["S", 0.2931, 0.8519, 0.101], ["W", 0.794, 0.5187, 0.0478], ["S", 0.4612, 0.1864, 0.995], ["S", 0.4596, 0.1849, 0.1004], ["W", 0.9607, 0.8518, 0.0482], ["S", 0.6279, 0.5197, 0.9948], ["S", 0.6273, 0.5184, 0.101], ["W", 0.9608, 0.3515, 0.0477], ["S", 0.6295, 0.0174, 0.9961], ["S", 0.6278, 0.0193, 0.1017], ["N", 0.6655, 0.5325, 0.8325], ["N", 0.1226, 0.0046, 0.7347], ["O", 0.357, 0.1721, 0.5882], ["O", 0.3552, 0.5324, 0.2129], ["O", 0.2144, 0.7021, 0.7018], ["P", 0.7038, 0.81, 0.7272], ["O", 0.5862, 0.6726, 0.8902], ["O", 0.052, 0.5923, 0.2064], ["P", 0.8895, 0.6276, 0.7631], ["P", 0.3315, 0.4042, 0.4539], ["P", 0.5374, 0.5408, 0.8657], ["P", 0.8105, 0.6971, 0.4481], ["P", 0.0748, 0.397, 0.8077], ["O", 0.962, 0.7618, 0.4714], ["P", 0.8223, 0.3622, 0.3069], ["P", 0.8082, 0.5238, 0.8507], ["O", 0.8983, 0.3033, 0.8067], ["O", 0.7231, 0.5599, 0.477], ["P", 0.8016, 0.243, 0.8499], ["O", 0.216, 0.9412, 0.4911], ["O", 0.0229, 0.0081, 0.4789], ["O", 0.1774, 0.0623, 0.6505], ["O", 0.9561, 0.7654, 0.2141], ["P", 0.2116, 0.1541, 0.2599], ["O", 0.7051, 0.359, 0.2723], ["O", 0.5897, 0.7982, 0.6919], ["O", 0.129, 0.7581, 0.3652], ["P", 0.1435, 0.8959, 0.3665], ["O", 0.9643, 0.7837, 0.7824], ["O", 0.0996, 0.5173, 0.7625], ["O", 0.7377, 0.5716, 0.7518], ["O", 0.8664, 0.2265, 0.8906], ["P", 0.7346, 0.5035, 0.3763], ["P", 0.2591, 0.9988, 0.8636], ["O", 0.8949, 0.5436, 0.8039], ["O", 0.1742, 0.8621, 0.8903], ["O", 0.7561, 0.3689, 0.8614], ["N", 0.0846, 0.3747, 0.2236], ["O", 0.4265, 0.0597, 0.2839], ["O", 0.7509, 0.5165, 0.2046], ["P", 0.1175, 0.9127, 0.7744], ["P", 0.5986, 0.3986, 0.463], ["N", 0.0884, 0.161, 0.3624], ["O", 0.6172, 0.6951, 0.7662], ["P", 0.9938, 0.0396, 0.3299], ["N", 0.8263, 0.9387, 0.8893], ["O", 0.8439, 0.3454, 0.2086], ["O", 0.7581, 0.7928, 0.4413], ["O", 0.2079, 0.9019, 0.5947], ["O", 0.3536, 0.2148, 0.7053], ["O", 0.5284, 0.2126, 0.7614], ["O", 0.2666, 0.4343, 0.2915], ["O", 0.9946, 0.2005, 0.6084], ["O", 0.5197, 0.0581, 0.9102], ["O", 0.2625, 0.3795, 0.404], ["P", 0.0778, 0.5495, 0.7145], ["O", 0.1001, 0.0579, 0.5727], ["O", 0.5677, 0.678, 0.2951], ["O", 0.2259, 0.8178, 0.2576], ["O", 0.7142, 0.726, 0.2125], ["O", 0.2434, 0.3194, 0.5751], ["O", 0.7919, 0.2236, 0.32], ["O", 0.4857, 0.3984, 0.5403], ["P", 0.403, 0.1376, 0.325], ["O", 0.8243, 0.4667, 0.345], ["P", 0.238, 0.0627, 0.6971], ["O", 0.893, 0.6347, 0.883], ["O", 0.0397, 0.3754, 0.3749], ["O", 0.721, 0.5184, 0.611], ["O", 0.0616, 0.0962, 0.2766], ["O", 0.3328, 0.5186, 0.4788], ["P", 0.397, 0.3358, 0.5793], ["P", 0.0025, 0.4548, 0.2283], ["O", 0.3123, 0.199, 0.3018], ["O", 0.5307, 0.2466, 0.345], ["O", 0.6716, 0.3908, 0.4137], ["O", 0.1611, 0.9864, 0.8203], ["O", 0.2085, 0.8388, 0.7675], ["O", 0.0315, 0.1975, 0.5237], ["P", 0.3054, 0.8465, 0.7259], ["O", 0.4917, 0.8573, 0.8642], ["O", 0.7113, 0.9479, 0.7487], ["O", 0.8325, 0.8163, 0.7121], ["P", 0.5135, 0.2993, 0.7269], ["O", 0.4918, 0.4223, 0.7519], ["O", 0.4163, 0.9923, 0.2032], ["O", 0.9626, 0.4648, 0.2809], ["O", 0.463, 0.5289, 0.8182], ["O", 0.0228, 0.2168, 0.4406], ["O", 0.9685, 0.6164, 0.7229], ["O", 0.6078, 0.3629, 0.6871], ["O", 0.8446, 0.64, 0.4018], ["N", 0.6559, 0.1159, 0.8323], ["O", 0.1187, 0.4939, 0.8461], ["N", 0.9122, 0.9285, 0.8741], ["P", 0.528, 0.0121, 0.8607], ["O", 0.7862, 0.6368, 0.2803], ["P", 0.2134, 0.0352, 0.5979], ["P", 0.8055, 0.6653, 0.2306], ["O", 0.4595, 0.4074, 0.8943], ["O", 0.0568, 0.9292, 0.332], ["P", 0.5911, 0.9405, 0.7135], ["O", 0.8425, 0.9604, 0.325], ["N", 0.4487, 0.8777, 0.7427], ["O", 0.0327, 0.4546, 0.6768], ["O", 0.2508, 0.2753, 0.2271], ["O", 0.109, 0.9439, 0.4131], ["O", 0.4476, 0.4067, 0.6259], ["N", 0.2549, 0.2464, 0.4755], ["O", 0.3043, 0.9618, 0.6933], ["O", 0.3819, 0.988, 0.839], ["O", 0.4861, 0.4331, 0.4401], ["P", 0.5902, 0.5461, 0.7839], ["P", 0.7126, 0.3624, 0.2191], ["P", 0.5705, 0.5463, 0.2976], ["O", 0.2337, 0.0445, 0.2337], ["O", 0.5824, 0.257, 0.1975], ["P", 0.0931, 0.9152, 0.4658], ["P", 0.0934, 0.1738, 0.4774], ["O", 0.303, 0.023, 0.3591], ["O", 0.6293, 0.0559, 0.6825], ["P", 0.0842, 0.1981, 0.5734], ["P", 0.2344, 0.417, 0.2432], ["P", 0.6258, 0.5206, 0.6449], ["O", 0.1288, 0.3087, 0.7904], ["P", 0.3219, 0.9615, 0.2446], ["O", 0.6313, 0.5355, 0.3533], ["O", 0.306, 0.1342, 0.8854], ["P", 0.0994, 0.2902, 0.3896], ["H", 0.6572, 0.7349, 0.2368], ["H", 0.0169, 0.7201, 0.2139], ["H", 0.4857, 0.0953, 0.1979], ["H", 0.3243, 0.5458, 0.1836], ["H", 0.0731, 0.791, 0.8874], ["H", 0.5545, 0.1574, 0.9155], ["H", 0.5581, 0.8283, 0.8749], ["H", 0.3986, 0.3077, 0.8841]]}, "definitions": "The barrier for holes is the channel's valence edge less the insulator's, and that for electrons is the insulator's conduction edge less the channel's. By our own rule, the glass's valence edge passes over one filled level for every 20 anions, which in oxides usually puts it 0.2 to 0.7 eV under the highest, and with nitrogen can put it further. Its conduction edge passes over up to as many empty levels that are spread over fewer than ten atoms.", "notes_on_the_results": {"why_null": "Most of this design's stacks have no gap, so charge can cross their interfaces and pin the line-up. The mean barriers are left null, as are those of each stack with no gap."}, "run_times": ["r²SCAN and HSE06 on the channel in our DFT code, 2 runs (3 to 12 atoms): 22 to 28 s each on 16 vCPUs (AMD EPYC, Intel Xeon).", "melt, quench and vibrations of the glass with PET-MAD, 6 runs (115 atoms): 1,892 to 2,780 s each on 4 vCPUs (AMD EPYC).", "r²SCAN relaxation of the glass in our DFT code, 4 runs (115 atoms): 360 to 850 s each on 16 vCPUs (AMD EPYC, Intel Xeon).", "levels of the glass in our DFT code, once with HSE06 and twice with dielectric-dependent PBE0, 4 runs (115 atoms): 270 to 405 s each on 16 vCPUs (AMD EPYC).", "r²SCAN relaxation of the glass in our DFT code, with no result, 2 runs: 661 to 1,967 s each on 16 vCPUs (AMD EPYC).", "melt and quench of the film with PET-MAD, 16 runs (137 atoms): 954 to 2,561 s each on 4 vCPUs (AMD EPYC, Intel Xeon).", "relaxation of the sheet on the film with PET-MAD and D3, 16 runs (173 atoms): 258 to 877 s each on 4 vCPUs (AMD EPYC, Intel Xeon).", "r²SCAN+rVV10 relaxation of the stack in our DFT code, 16 runs (173 atoms): 67 to 237 s each on 16 vCPUs (AMD EPYC, Intel Xeon)."]}